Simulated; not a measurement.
{"formula": "Li15Si4", "space_group": "I-43d", "property": "orbital make-up of the electronic states", "method": {"name": "r²SCAN, with Löwdin's projections of the states", "program": "our DFT code", "known_error": "In our tests on 61 crystals, our DFT code and VASP agreed within 0.05 eV on a centre and 1 point on a share nine times in ten, but another choice of orbitals often changes a share by 10 to 60% of itself, and typically moves a centre by 0.1 eV, or by 0.3 for an early metal's d and 0.7 for a metal's p."}, "notes": ["Our DFT code projects the states on free atoms' orbitals, made orthogonal by Löwdin's method, and our own script averages over energy, so counts and shares are approximate.", "A shell's centre is the mean energy of the middle 80% of its filled states, over all its element's atoms, and its marks are the means around their 10% and 90% points. Its count includes its share of the bonds, so a formally empty shell has one too.", "Energies are from the Fermi level, and states are counted down to −17 eV. A shell may have gaps between its marks, so its centre is a mean and needn't be a level. Weight in a distant band can pull a mark far out, and the centre too.", "Densities of states are of both spins, and are converged to about 5%, except beside narrow peaks and in dips. Those at the Fermi level are averaged over about 0.1 eV, so beside a steep edge they take in its tail.", "The rest of the states lies in shells that aren't named, such as most elements' outer s, or in no orbital, as between the atoms. Most metals' empty p shells aren't projected on, so their neighbours' counts and shares take in part of that weight."], "structure": {"cell": {"a": 10.622}, "sites": [["Li", "12a", 0.375, 0, 0.25], ["Li", "48e", 0.0367, 0.3761, 0.1529], ["Si", "16c", 0.2082, 0.2082, 0.2082]], "relaxed_in": "r²SCAN", "starting_structure": "a measured one from the Crystallography Open Database"}, "values": {"filled_shells": {"Si 3p": {"electrons_per_atom": 4.2, "centre_eV": -1.18, "lower_mark_eV": -2.4, "upper_mark_eV": -0.3}}, "states_at_the_fermi_level_per_eV_per_atom": 0.33, "mean_states_per_eV_per_atom_in_ranges_from_the_fermi_level": {"−1.5 to 0 eV": 0.47, "−0.3 to 0 eV": 0.4, "0 to 0.3 eV": 0.17, "0 to 1.5 eV": 0.11}, "shares_at_the_fermi_level_percent": {"Si 3p": 87, "the rest": 13}, "states_at_the_fermi_level_per_eV_per_atom_of_its_element": {"Si 3p": 1.38}}, "ground_state": {"method": "r²SCAN", "program": "our DFT code", "energy_above_hull_meV_per_atom": 1, "magnetic_order": "none"}, "notes_on_the_results": {"notes": ["Within 1.5 eV of the Fermi level the density of states, per eV and atom and averaged over about 0.1 eV, is highest (0.60) at −0.40 eV. It stays above half of that from −2.73 to +0.03 eV, which reaches beyond those 1.5 eV. Unaveraged, it is under 0.002, as in a gap or a very light band, from about +0.33 to +0.58 eV."]}, "run_times": {"this_property": ["Our DFT code, r²SCAN single point with density of states (38 atoms, 5×5×5 k-mesh, 9×9×9 k-mesh for the density of states): 38 s on 16 vCPUs (AMD EPYC)."]}}